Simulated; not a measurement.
{"formula": "Na3Ba2PaTe6", "space_group": "C2/m", "property": "electric field gradients and quadrupole couplings", "method": {"name": "r²SCAN+rVV10", "program": "dft", "known_error": "In our tests on 74 crystals, 83 quadrupole couplings of various elements lay typically 10% from the measured ones, and within 25% four times in five, though small ones can be far off."}, "notes": ["The gradients are for atoms at rest. Vzz is the tensor's principal value of largest size. A coupling is the size of eQVzz/h, for the isotope's tabulated quadrupole moment Q (Stone, IAEA, INDC(NDS)-0833, 2021). A site's number counts its element's sites in the structure's order. The gradients are calculated with harder PAW data than usual, which can change the gradients at elements other than Pa by about a tenth.", "Spin–orbit coupling is left out, which can move the gradients at and beside Pa and Te. In our tests it moved some heavy elements' by next to nothing, and Bi's in Bi₂Se₃ by over half.", "The remaining notes are on the crystal's structure and ground state.", "Few compounds of Pa have been made, so a missing competing phase is likelier than usual.", "The gap in r²SCAN+rVV10 is typically 20 to 30% too narrow, by our tests.", "With spin–orbit coupling a gap in r²SCAN+rVV10 is usually too narrow, so it needn't be nearer the real one than the gap without."], "values": {"sites": {"Na1": {"Vzz_1e21_V_per_m2": 0.97, "asymmetry": 0.15, "isotope": "23Na", "quadrupole_coupling_size_MHz": 2.45, "highest_NQR_line_MHz": 1.23}, "Na2": {"Vzz_1e21_V_per_m2": -0.45, "asymmetry": 0.41, "isotope": "23Na", "quadrupole_coupling_size_MHz": 1.12, "highest_NQR_line_MHz": 0.576}, "Ba": {"Vzz_1e21_V_per_m2": 3.21, "asymmetry": 0.26, "isotope": "137Ba", "quadrupole_coupling_size_MHz": 18.3, "highest_NQR_line_MHz": 9.27}, "Pa": {"Vzz_1e21_V_per_m2": -5.84, "asymmetry": 0.48, "Vzz_axis": "towards a neighbouring Te"}, "Te1": {"Vzz_1e21_V_per_m2": -2.97, "asymmetry": 0.7}, "Te2": {"Vzz_1e21_V_per_m2": 4.77, "asymmetry": 0.58}}}, "structure": {"cell": {"a": 8.276, "b": 14.323, "c": 7.777, "beta": 111.23}, "sites": [["Na", "2a", 0, 0, 0], ["Na", "4g", 0, 0.3294, 0], ["Ba", "4h", 0, 0.1667, 0.5], ["Pa", "2d", 0, 0.5, 0.5], ["Te", "4i", 0.2874, 0, 0.7419], ["Te", "8j", 0.2323, 0.3513, 0.7509]], "relaxed_in": "r²SCAN+rVV10", "starting_structure": "a calculated one from the Alexandria database"}, "ground_state": {"method": "r²SCAN+rVV10", "program": "dft", "energy_above_hull_meV_per_atom": 21, "magnetic_order": "none"}, "run_times": {"this_property": ["r²SCAN+rVV10 single point with electric field gradients (12 atoms, 96 k-points, 800 eV cutoff): 2.5 min on 16 vCPUs (Intel Xeon)."]}}